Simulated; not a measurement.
{"formula": "C2H5BrN6PbS", "space_group": "P2_1/c", "property": "electric field gradients and quadrupole couplings", "method": {"name": "r²SCAN+rVV10", "program": "dft", "known_error": "In our tests on 74 crystals, 83 quadrupole couplings of various elements lay typically 10% from the measured ones, and within 25% four times in five, though small ones can be far off."}, "notes": ["The gradients are for atoms at rest. Vzz is the tensor's principal value of largest size. A coupling is the size of eQVzz/h, for the isotope's tabulated quadrupole moment Q (Stone, IAEA, INDC(NDS)-0833, 2021). A site's number counts its element's sites in the structure's order.", "Spin–orbit coupling is left out, which can move the gradients at and beside Pb. In our tests it moved some heavy elements' by next to nothing, and Bi's in Bi₂Se₃ by over half.", "We haven't compared a gradient at Pb with measurement, so the known error doesn't cover it.", "Our tests had no ²H, and no ¹⁴N in a molecule. Where water or a CH₃, NH₃ or NH₄ group turns, a measured coupling is an average, and can be far smaller.", "The remaining notes are on the crystal's structure and ground state.", "Without spin–orbit coupling, the gap in r²SCAN+rVV10 of a halide of Tl or Pb is typically about 10% too narrow.", "With spin–orbit coupling a gap in r²SCAN+rVV10 is usually too narrow, so it needn't be nearer the real one than the gap without."], "caution": "Some of these results are doubtful; see the notes after them.", "structure": {"cell": {"a": 9.822, "b": 11.415, "c": 7.498, "beta": 106.67}, "sites": [["Pb", "4e", 0.1541, 0.1618, 0.4294], ["C", "4e", 0.114, 0.7395, 0.9215], ["C", "4e", 0.2599, 0.6062, 0.8738], ["N", "4e", 0.0651, 0.6355, 0.9505], ["N", "4e", 0.1585, 0.5512, 0.9236], ["N", "4e", 0.2383, 0.7231, 0.8733], ["N", "4e", 0.3238, 0.6939, 0.3209], ["N", "4e", 0.3609, 0.0643, 0.2994], ["N", "4e", 0.3754, 0.5567, 0.8406], ["H", "4e", 0.2616, 0.6217, 0.277], ["H", "4e", 0.341, 0.0769, 0.159], ["H", "4e", 0.4028, 0.669, 0.4369], ["H", "4e", 0.4302, 0.6053, 0.7694], ["H", "4e", 0.4548, 0.1036, 0.3651], ["S", "4e", 0.0387, 0.6266, 0.4323], ["Br", "4e", 0.3576, 0.1221, 0.8323]], "relaxed_in": "r²SCAN+rVV10", "starting_structure": "a measured one from the Crystallography Open Database"}, "values": {"sites": {"Pb": {"Vzz_1e21_V_per_m2": -16.0, "asymmetry": 0.6}, "C1": {"Vzz_1e21_V_per_m2": -1.7, "asymmetry": 0.4}, "C2": {"Vzz_1e21_V_per_m2": -1.28, "asymmetry": 0.27}, "N1": {"Vzz_1e21_V_per_m2": 7.91, "asymmetry": 0.51, "isotope": "14N", "quadrupole_coupling_size_MHz": 3.91, "highest_NQR_line_MHz": 3.43}, "N2": {"Vzz_1e21_V_per_m2": 7.77, "asymmetry": 0.08, "isotope": "14N", "quadrupole_coupling_size_MHz": 3.84, "highest_NQR_line_MHz": 2.96}, "N3": {"Vzz_1e21_V_per_m2": -9.0, "asymmetry": 0.47, "isotope": "14N", "quadrupole_coupling_size_MHz": 4.45, "highest_NQR_line_MHz": 3.86}, "N4": {"Vzz_1e21_V_per_m2": -11.7, "asymmetry": 0.91, "isotope": "14N", "quadrupole_coupling_size_MHz": 5.8, "highest_NQR_line_MHz": 5.68}, "N5": {"Vzz_1e21_V_per_m2": -10.6, "asymmetry": 0.89, "isotope": "14N", "quadrupole_coupling_size_MHz": 5.25, "highest_NQR_line_MHz": 5.11}, "N6": {"Vzz_1e21_V_per_m2": -12.0, "asymmetry": 0.51, "isotope": "14N", "quadrupole_coupling_size_MHz": 5.91, "highest_NQR_line_MHz": 5.19}, "H1": {"Vzz_1e21_V_per_m2": 3.31, "asymmetry": 0.18, "isotope": "2H", "quadrupole_coupling_size_MHz": 0.229, "highest_NQR_line_MHz": 0.182}, "H2": {"Vzz_1e21_V_per_m2": 3.18, "asymmetry": 0.17, "isotope": "2H", "quadrupole_coupling_size_MHz": 0.22, "highest_NQR_line_MHz": 0.174}, "H3": {"Vzz_1e21_V_per_m2": 3.21, "asymmetry": 0.18, "isotope": "2H", "quadrupole_coupling_size_MHz": 0.222, "highest_NQR_line_MHz": 0.176}, "H4": {"Vzz_1e21_V_per_m2": 3.15, "asymmetry": 0.21, "isotope": "2H", "quadrupole_coupling_size_MHz": 0.218, "highest_NQR_line_MHz": 0.174}, "H5": {"Vzz_1e21_V_per_m2": 3.49, "asymmetry": 0.14, "isotope": "2H", "quadrupole_coupling_size_MHz": 0.241, "highest_NQR_line_MHz": 0.19}, "S": {"Vzz_1e21_V_per_m2": 20.8, "asymmetry": 0.51, "isotope": "33S", "quadrupole_coupling_size_MHz": 34.9, "highest_NQR_line_MHz": 18.2}, "Br": {"Vzz_1e21_V_per_m2": 7.09, "asymmetry": 0.68, "Vzz_axis": "at 79° to the line to its nearest atom, an H", "isotope": "79Br", "quadrupole_coupling_size_MHz": 52.9, "highest_NQR_line_MHz": 28.5}}}, "ground_state": {"method": "r²SCAN+rVV10", "program": "dft", "energy_above_hull_meV_per_atom": 262, "magnetic_order": "none"}, "notes_on_the_results": {"notes": ["By Löwdin's projections, Br's p orbital along the axis of Vzz holds 1.80 electrons, and the two across it 1.89 each on average. These counts move charge from anions to cations, so they compare only between sites with like neighbours, and to about 0.03 electron. In our tests an imbalance of under 0.2 electron followed the gradient poorly.", "Where the asymmetry is near 1, Vzz's sign and axis say little.", "The remaining notes are on the crystal's structure and ground state.", "The ground state's band edges weren't searched for again with spin–orbit coupling, so its gap with that may be too wide."]}, "run_times": {"this_property": ["r²SCAN+rVV10 single point with electric field gradients (64 atoms, 48 k-points): 32 s on 16 vCPUs (Intel Xeon).", "r²SCAN+rVV10 single point (64 atoms, 48 k-points): 77 s on 16 vCPUs (Intel Xeon).", "Together these used 29 vCPU-minutes."]}}